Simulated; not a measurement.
{"molecule": "SI2", "what": "The cross section and rate for the ionisation of sulfur diiodide by electrons, with its polarisability, in the gas", "formula": "I2S", "about": "Each species is calculated as one molecule in vacuum, in its lowest form found. Molecules are chosen to fill series, and some have never been made.", "series": ["The ions of MI2, in the gas", "The ions of SX2, in the gas", "The ions of SOₙI2, in the gas"], "method": {"structure": "The lowest form found of the neutral, a singlet, from starts that the learned potential OrbMol-v2 proposed. It was relaxed in ωB97X-D3(BJ), in PySCF.", "cross_section": "The binary-encounter-Bethe (BEB) model of Kim and Rudd (Phys. Rev. A 50, 3954), a formula with no fitted constant, on the binding and kinetic energies of Hartree–Fock orbitals from PySCF 2.15.1. Those are in def2-TZVP. The level with the largest share (92%) of the orbital that ωB97X-D3(BJ)'s ion lacks is moved to ωB97M-V's vertical ionisation energy, as is any that lies above that, and the others keep Hartree–Fock's energies, which are often too deep. The rates depend strongly on those levels, so they're rougher than the peak. It's the total over all the ions that a collision gives, but leaves out excitation followed by autoionisation. Orbitals of like energies are listed together. Atoms beyond Ne have that basis uncontracted, and SBKJC core potentials, after Huo and Kim (Chem. Phys. Lett. 319, 576). Ionisation from those cores is left out.", "on_G₀W₀'s_levels": "The same sum, on ωB97X-D3(BJ)'s orbitals in that basis, with their binding energies from PySCF's G₀W₀ (density-fitted, by analytic continuation), and with no level moved. Each estimates a band of the photoelectron spectrum, without spin–orbit coupling, though beyond about 20 eV a real band often breaks up into satellites. Levels that DFT puts deeper than 40 eV only keep DFT's energies, and are marked so. A level's make-up is Löwdin's, in the free atoms' orbitals.", "dipole_and_polarisability": "ωB97M-V without its VV10 term, in PySCF, with all electrons in x2c-TZVPPall and diffuse functions. The polarisability is the electronic part alone, from the dipole in small static fields."}, "checks_against_measurements": ["On 13 measured peak cross sections of main-group molecules (etchants, CO2 and halides of Si, Ga, Ge and Sn), BEB on Hartree–Fock's levels is off by a mean of 1.54 Å² (20.6%), and it misses the limits that were set beforehand (20% in values, 50% in their differences, and 85% of those with the right sign). Its mean signed error is -9.8%, and its largest is 3.71 Å². Its differences between related molecules are 38% off, and 10 of the 11 that are clearly not zero have the right sign. On those 13, BEB on G₀W₀'s levels is off by 22.7%, and misses the limits too. On 7 more (alcohols, oxides of nitrogen and C2H2), which are too few to judge, the two are off by 12.5% and 20.6%, or 16.1% and 19.5% with a rough value for SiMe4.", "The rates, and the cross sections away from the peak, aren't checked.", "On 240 measured photoelectron bands up to 20 eV, of 50 small closed-shell molecules with no metal (matched in order), G₀W₀ is off by a mean of 0.24 eV (1.6%) and at most 1.0 eV, which passes the limit of 3% that was set beforehand. On 58 measured first bands of closed shells, many with heavy atoms, G₀W₀ is off by a mean of 0.15 eV (1.3%) and at most 0.5 eV, which passes the limit of 3% that was set beforehand. Radicals' aren't checked.", "On 16 measured polarisabilities (of hydrides, halides, three metallocenes and OsO4), ωB97M-V is off by a mean of 0.31 Å³ (3.6%), which passes the limit of 6% that was set beforehand, as do its trends. It had no case like this one, so this counts as unchecked."], "vertical_ionisation_energy_eV": {"ωB97M-V": 8.77, "PBE0-D3(BJ)": 8.56, "r²SCAN-D4": 8.41, "B2GP-PLYP-D3(BJ)": 8.6, "CCSD(T)": 8.69}, "Hartree–Fock_orbitals_[binding_eV,kinetic_eV,electrons]": [[9.2, 17.7, 2, "moved to the ionisation energy"], [10.2, 14.6, 2], [10.8, 14.2, 4], [13.2, 14.6, 2], [13.5, 14.9, 2], [14.1, 16.0, 2], [22.2, 13.1, 2], [24.9, 10.9, 2], [28.4, 9.4, 2]], "BEB_cross_section_Å²": {"10 eV": 0.314, "12 eV": 1.55, "15 eV": 3.99, "20 eV": 7.59, "30 eV": 11.5, "50 eV": 13.8, "70 eV": 13.6, "100 eV": 12.4, "200 eV": 9.04, "500 eV": 4.95, "1000 eV": 2.91}, "its_peak": {"eV": 56, "Å²": 13.8}, "BEB_rate_coefficient_for_Maxwellian_electrons_m³_per_s": {"kT = 2 eV": {"value": 7.5e-16, "with_the_methods'_highest_and_lowest_ionisation_energies": [7.5e-16, 8.5e-16]}, "kT = 3 eV": {"value": 5.2e-15, "with_the_methods'_highest_and_lowest_ionisation_energies": [5.2e-15, 5.6e-15]}, "kT = 5 eV": {"value": 2.8e-14, "with_the_methods'_highest_and_lowest_ionisation_energies": [2.8e-14, 3e-14]}, "kT = 10 eV": {"value": 1.2e-13, "with_the_methods'_highest_and_lowest_ionisation_energies": [1.2e-13, 1.3e-13]}}, "on_G₀W₀'s_levels": {"G₀W₀_levels_[binding_eV,kinetic_eV,electrons,make-up]": [[8.8, 18.2, 2, "55% I 5p, 45% S 3p"], [9.9, 14.8, 2, "99% I 5p"], [10.4, 14.3, 4, "92% I 5p"], [12.2, 14.3, 2, "54% S 3p, 45% I 5p"], [12.9, 15.1, 2, "47% S 3p, 44% I 5p"], [13.6, 16.2, 2, "51% I 5p, 39% S 3p"], [19.7, 13.5, 2, "54% I 5s, 35% S 3s"], [21.9, 11.1, 2, "88% I 5s"], [24.4, 9.4, 2, "49% S 3s, 39% I 5s"]], "BEB_cross_section_Å²": {"10 eV": 0.304, "12 eV": 1.78, "15 eV": 4.59, "20 eV": 8.37, "30 eV": 12.7, "50 eV": 15.0, "70 eV": 14.7, "100 eV": 13.4, "200 eV": 9.65, "500 eV": 5.26, "1000 eV": 3.09}, "its_peak": {"eV": 54, "Å²": 15.0}, "BEB_rate_coefficient_for_Maxwellian_electrons_m³_per_s": {"kT = 2 eV": 8.5e-16, "kT = 3 eV": 5.9e-15, "kT = 5 eV": 3.2e-14, "kT = 10 eV": 1.4e-13}, "agreement": "Its first level, at 8.85 eV, is within 1% of ωB97M-V's vertical ionisation energy without its spin–orbit shift. Its peak is 8% above that on Hartree–Fock's levels, and its rate at kT = 3 eV is 13% above theirs."}, "in_ωB97M-V": {"dipole_moment_D": 0.44, "mean_polarisability_Å³": 13.8}, "atoms_in_ωB97X-D3(BJ)_Å": "S 0.000 0.000 0.000; I -0.737 -0.345 2.209; I 1.959 -1.300 -0.118", "run_times": ["ωB97X-D3(BJ) relaxations of a neutral species, with its vibrations, and its single points in four functionals and with spin–orbit coupling, and its ions at that structure, its Hartree–Fock orbitals and its dipole in small fields, in PySCF (3 atoms): 273 s on 4 vCPUs (AMD EPYC).", "ωB97X-D3(BJ) single points of a neutral and its cation, with the neutral's Hartree–Fock orbitals and G0W0 levels, in PySCF (3 atoms): 38 s on 4 vCPUs (AMD EPYC)."]}